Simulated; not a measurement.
{"formula": "CsNO2", "space_group": "P3_121", "property": "second-order optical susceptibility", "method": {"name": "r²SCAN perturbation theory to third order, for the electrons at low frequency with the ions held", "program": "The DFT code, with our own scripts for the figures over directions", "known_error": "In our tests on 17 crystals with gaps over 1.5 eV in r²SCAN, a main entry was typically 15% from the one measured with infrared light and at worst 3 times it, in NaNO₂, and small entries were far rougher."}, "notes": ["The response has local fields but no excitons, and keeps r²SCAN's own gap, which is about 2.8 eV on its k-mesh, though a mesh can miss the band edges.", "d is half of χ⁽²⁾, in Voigt's notation with x along a and z along c. Symmetry, and Kleinman's at low frequency, gives the entries that aren't listed, and all change sign in the inverted crystal.", "A powder's d is Kurtz and Perry's root mean square over orientations, which ignores phase matching. The largest d is a size, without its sign.", "Miller's ratio is the powder's d over the cube of the mean linear susceptibility.", "The remaining notes are on the crystal's structure and ground state.", "The gap in r²SCAN is typically 20 to 30% too narrow, by our tests."], "structure": {"cell": {"a": 5.934, "c": 7.889}, "sites": [["Cs", "3a", 0.303, 0, "1/3"], ["N", "3b", 0.3166, 0, "5/6"], ["O", "6c", 0.1087, 0.4847, 0.0524]], "relaxed_in": "r²SCAN", "starting_structure": "a calculated one from the Materials Project"}, "values": {"powder_d_pm_per_V": 0.14, "largest_d_with_pump_and_harmonic_polarised_alike_pm_per_V": 0.21, "light_polarised_for_that_d": "along a", "d_pm_per_V": {"d11": 0.21}, "refractive_indices_for_light_polarised": {"across c": 1.537, "along c": 1.606}, "miller_ratio_pm_per_V": 0.049}, "ground_state": {"method": "r²SCAN", "program": "dft", "energy_above_hull_meV_per_atom": 0, "magnetic_order": "none"}, "run_times": {"this_property": ["r²SCAN DFPT Raman tensors and χ⁽²⁾ with their ground state (12 atoms, 48 k-points, further k-points of its own for the field's response): 45 s on 16 vCPUs (Intel Xeon)."]}}